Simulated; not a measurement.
{"step": "CH3CH(CH3)NCCH* → CH3C(CH3)NCCH* + H*", "face": "CoSi(100)", "about": "Part of a network of reactions for the thermal atomic layer deposition of CoSi on itself. The slab was cut from the crystal at rev-vdW-DF2's lattice (a = 4.419 Å), and is 7.5 Å thick, with its lowest 50% of atoms held and Co and Si outermost. In rev-vdW-DF2 it had the lowest surface energy, by only 1 to 3%, of 29 endings of 6 low-index faces that aren't polar, each in its smallest cell, at chemical potentials midway between those of the film's equilibria with its two neighbouring solids. In rev-vdW-DF2's tests of this slab with Cl, CO and an adatom, a finer k-mesh than the energies' moved an energy of adsorption by up to 0.008 eV (0.5%), a wider cell (where the site was the same) by 0.005 eV (0.3%), and more held layers by 0.01 eV (0.7%), where the percentages are of those energies' mean size. The clean slab has no moment in rev-vdW-DF2, but r²SCAN+rVV10 has a magnetic state that is 20 meV an atom lower, which isn't used.", "method": "Plane-wave PAW DFT in our DFT code. rev-vdW-DF2 made the structures and vibrations, from starts that learned potentials proposed, and r²SCAN+rVV10, optB88-vdW and RPBE are single points on those structures. optB88-vdW is close kin to rev-vdW-DF2, so their agreement shows little, and RPBE has no dispersion, so it binds large fragments too weakly. A star marks what is adsorbed. Each fragment is alone in its cell on a clean face, where a film that grows is crowded and rough. Energies are electronic, with no zero-point energy unless they say so. The slab is Co48Si48, with its lowest 48 atoms held, in a cell of 1.17 nm² by 25 Å, with a dipole correction. Its k-mesh is 2×2 shifted for structures and 3×3 for energies, which are extrapolated from a Gaussian smearing of 0.2 eV. Each energy had a search for lower electronic states. rev-vdW-DF2's also tested for a magnet, and the other methods have spin only where it found one. Wavenumbers are with the slab held still, so by the reduced mass the stretch of a bond to one of its atoms is too low, by up to about half where that atom is much the lighter. Reactants and products are each at their lowest found, and apart, from runs that aren't among those timed here. Atoms count as bonded within 1.22 times the sum of their covalent radii plus 0.1 Å, and hollows of different stacking aren't told apart.", "search": "The learned potential PET-MAD began 18 scans and 40 guesses with the bonds half made, and refined the lowest, which it also tried at 24 other places. Another learned potential climbed from 32 copies of the lowest tops. DFT tried 3 of the lowest paths, and a lower one may exist. Moves between sites and conformers are taken to be faster than the step. One calculator jumped between all these structures, which is the likely cause of any warning on its trajectory's energy.", "known_errors": ["Against 15 barriers of small molecules on Ru, Rh, Ir and NiAl, derived from measurements (three are those of functionals that match molecular beams, one of them RPBE), the mean absolute error was 0.41 eV (46% of the mean size) in rev-vdW-DF2, 0.50 (55%) in r²SCAN+rVV10, 0.35 (39%) in optB88-vdW and 0.16 (18%) in RPBE. On average rev-vdW-DF2 put the 7 from the gas 0.56 eV (77%) too low, the 5 splittings on the surface 0.29 eV (31%) too low and the 3 recombinations 0.28 eV (22%) too high. In rev-vdW-DF2, 29 differences between them of over 0.2 eV (0.87 on average) were 58% off, and 86% had the right sign. So rev-vdW-DF2 missed our pass mark (0.2 eV and 25%, with differences under 50% off and 85% right in sign). RPBE met it. Trends between faces are barely tested. No measured case had a halogen, a precursor or a large ligand, or was on Mo or a silicide.", "A random 162 steps were searched again on PET-MAD alone, about three times as hard and from another seed. In rev-vdW-DF2 its top was over 0.1 eV lower (about 14% of a typical barrier) in 24, and that much higher in 11. Only 10 of the lower ones were converged saddles that lead to the products, and those were at most 0.5 eV lower.", "As a test of the program alone, VASP made r²SCAN+rVV10 single points on the same structures for 1099 steps of smaller fragments without spin. Its barriers differed from our DFT code's by a mean 0.004 eV (0.6% of their mean size), and by at most 0.03."], "outcome": "The top is a saddle that was converged on DFT's forces, with a negative curvature along its mode. DFT relaxations from its two sides gave the structures before and after it. Those could stop at 0.05 eV/Å, so either may be a shelf and no true minimum.", "top_above_the_reactants_eV": {"rev-vdW-DF2": 1.04, "r²SCAN+rVV10": 1.15, "optB88-vdW": 1.09, "RPBE": 1.2, "range": "0.16 eV, 14% of their mean size (0.11 eV without RPBE)"}, "reaction_energy_eV": {"rev-vdW-DF2": 0.66, "r²SCAN+rVV10": 0.75, "optB88-vdW": 0.66, "RPBE": 0.61, "range": "0.14 eV, 21% of their mean size (0.09 eV without RPBE)", "signs": "agree"}, "rates": {"about": "By transition-state theory, at kT/h over the highest in free energy of the top and the two sides, with no tunnelling, diffusion or count of equivalent paths. Where two fragments meet, a constant is per site, and is to be multiplied by both coverages. The adsorbate's atoms vibrate harmonically on a rigid slab, with imaginary modes and those under 50 cm⁻¹ raised to that, which understates the entropy of what is loosely bound.", "°C": [200, 300, 400], "forward": {"rev-vdW-DF2_zero_point_change_to_the_top_eV": -0.18, "rev-vdW-DF2_prefactor_over_the_top_at_300_°C_per_s": "2.6e+12", "log10_rate_constant_per_s": {"rev-vdW-DF2": [3.3, 4.9, 6.1], "r²SCAN+rVV10": [2.1, 3.9, 5.3], "optB88-vdW": [2.7, 4.4, 5.7], "RPBE": [1.5, 3.5, 4.9], "range": [1.8, 1.4, 1.2], "range_without_RPBE": [1.2, 1.0, 0.8]}}, "backward": {"rev-vdW-DF2_zero_point_change_to_the_top_eV": -0.04, "rev-vdW-DF2_prefactor_over_the_top_at_300_°C_per_s": "2.0e+12", "log10_rate_constant_per_s": {"rev-vdW-DF2": [8.7, 9.4, 9.8], "r²SCAN+rVV10": [8.5, 9.2, 9.7], "optB88-vdW": [8.1, 8.9, 9.4], "RPBE": [6.5, 7.5, 8.3], "range": [2.2, 1.9, 1.5], "range_without_RPBE": [0.6, 0.5, 0.4]}}}, "in_rev-vdW-DF2": {"apart": {"CH3CH(CH3)NCCH*": "C to 1 Co and 1 Si; C to 1 Co; N to 1 Si", "CH3C(CH3)NCCH*": "C to 1 Co and 1 Si (×2); N to 1 Si", "H*": "H to 1 Co and 1 Si"}, "along_the_path": {"before": {"eV_against_the_top_on_the_structures_mesh": -0.88, "parting_C5–H6_Å": 1.11, "bonded": "C to 1 Co and 1 Si; C to 1 Co; N to 1 Si"}, "top": {"eV_against_the_top_on_the_structures_mesh": 0.0, "parting_C5–H6_Å": 1.82, "bonded": "C to 1 Co and 1 Si; C to 2 Co; N to 1 Si; H to 1 Co"}, "after": {"eV_against_the_top_on_the_structures_mesh": -0.26, "parting_C5–H6_Å": 3.19, "bonded": "C to 1 Co and 1 Si; C to 2 Co; N to 1 Si; H to 1 Co"}}, "at_the_top": {"bonds_to_the_slab_Å": {"C1–Si(s)": [1.87], "C1–Co(s)": [2.08], "C3–Co(s)": [1.93, 2.26], "N4–Si(s)": [1.98], "H6–Co(s)": [1.56]}, "own_bonds_Å": {"C1–C3": 1.42, "C3–N4": 1.39, "N4–C5": 1.34, "C5–C7": 1.5, "C5–C11": 1.49}, "bader_charge_e": -1.45, "bader_charges_e": {"C1": -0.79, "C3": 0.12, "N4": -1.35, "C5": 0.52, "C7": 0.04, "C11": 0.02}, "work_function_eV": {"clean": 4.79, "with_it": 3.95}, "d_band_centre_of_the_bonded_atoms_when_clean_eV": -1.15, "largest_move_of_a_slab_atom_Å": 0.23, "wavenumbers_cm-1": "345i 79 128 137 196 210 218 228 314 322 392 428 492 540 589 619 716 760 778 906 931 969 1003 1069 1081 1245 1289 1334 1346 1359 1406 1414 1427 1439 1551 2910 2913 2968 2983 3028 3032 3039", "structure_Å": "C1 0.00 0.00 1.49; H2 -0.06 -0.37 2.52; C3 0.76 1.10 1.02; N4 1.52 2.08 1.67; C5 2.47 1.89 2.60; H6 3.88 1.86 1.46; C7 2.97 3.12 3.30; H8 4.00 2.98 3.66; H9 2.32 3.33 4.16; H10 2.94 4.00 2.63; C11 2.68 0.56 3.24; H12 1.89 0.39 4.01; H13 3.65 0.53 3.74; H14 2.60 -0.25 2.51; Si(s) -1.22 -0.02 0.07; Co(s) 1.17 -0.88 0.02; Co(s) 0.51 1.52 -0.84; Si(s) 2.10 3.14 0.11; Co(s) 4.27 2.05 -0.04"}}, "run_times": ["a search for a fragment's poses with the learned potential PET-MAD (110 atoms): 972 s on 16 vCPUs (AMD EPYC).", "a search for a step's saddles with the learned potential PET-MAD (110 atoms): 1,839 s on 16 vCPUs (AMD EPYC).", "rev-vdW-DF2 search for a saddle and its ends in our DFT code, with the learned potential PET-MAD choosing the steps (110 atoms): 850 s on 16 vCPUs (AMD EPYC).", "rev-vdW-DF2 relaxation of a slab in our DFT code (96 atoms): 26 s on 16 vCPUs (AMD EPYC).", "rev-vdW-DF2 single point on a slab in our DFT code, with a search for lower electronic states, 3 runs (96 to 110 atoms): 18 to 789 s each on 16 vCPUs (AMD EPYC).", "r²SCAN+rVV10 single point on a slab in our DFT code, with a search for lower electronic states, 2 runs (96 to 110 atoms): 165 to 173 s each on 16 vCPUs (AMD EPYC).", "optB88-vdW single point on a slab in our DFT code, with a search for lower electronic states, 2 runs (96 to 110 atoms): 42 to 80 s each on 16 vCPUs (AMD EPYC).", "RPBE single point on a slab in our DFT code, with a search for lower electronic states, 2 runs (96 to 110 atoms): 36 to 66 s each on 16 vCPUs (AMD EPYC).", "searches for saddles and their ends with a learned potential, and not DFT (110 atoms): 16 s on one shared H100.", "rev-vdW-DF2 force constants of an adsorbate by finite differences in our DFT code, 3 runs (110 atoms): 536 to 819 s each on 16 vCPUs (AMD EPYC, Intel Xeon)."]}